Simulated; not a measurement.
{"formula": "BaGe2P2", "space_group": "P4_2mc", "property": "point defect", "of": {"defect": "Ge vacancy", "site": ["Ge", "4e", 0.1666, 0.5, 0.6174]}, "method": {"name": "HSE06 supercell at one k-point, with the atoms held where r²SCAN left them after a search in PBEsol, and corrected for its size", "program": "VASP 6.6.1, with our DFT code for the band gap and the permittivities, and pydefect 0.10.1 for the correction", "known_error": "This sort of defect wasn't checked systematically, but donors' levels deeper than 0.1 eV were 0.3 eV from measured ones on average, and anion vacancies' 0.5 eV."}, "notes": ["VASP then ran HSE06 on six of the defect's structures and on the perfect cell, with the atoms held. Those are the states that were stable in r²SCAN or might become so, and the hybrid hasn't tested any other charge. The valence-band top is the perfect cell's highest level, moved by r²SCAN's step from its k-point to the true top, and the gap of 1.3 eV is HSE06's by our DFT code."], "caution": "Some of these results are doubtful; see the notes after them.", "values": {"host_band_gap_eV": 1.25, "stable_charges": [2, 1, 0], "transition_levels": [{"charges": "+2/+1", "above_valence_band_eV": 0.3, "below_conduction_band_eV": 0.96}, {"charges": "+1/0", "above_valence_band_eV": 0.38, "below_conduction_band_eV": 0.88}]}, "structure": {"cell": {"a": 7.66, "c": 8.54}, "sites": [["Ba", "2a", 0, 0, 0], ["Ba", "2c", 0, 0.5, 0.0287], ["Ge", "4e", 0.1666, 0.5, 0.6174], ["Ge", "4e", 0.3321, 0.5, 0.369], ["P", "8f", 0.2349, 0.2503, 0.7588]], "relaxed_in": "r²SCAN", "starting_structure": "a measured one from the Crystallography Open Database"}, "ground_state": {"method": "r²SCAN", "program": "our DFT code", "energy_above_hull_meV_per_atom": 0, "magnetic_order": "none"}, "notes_on_the_results": {"notes": ["Charges from +2 to −4 were calculated, in a supercell of 60 atoms whose images lie 10.8 Å apart. There, at one mean-value k-point, away from Γ, VASP relaxed 47 defect structures with PBEsol, and then, with r²SCAN, the best at each charge that the defect held. A relaxation stops, often at its first step in the second functional, once it is predicted to gain under 4 meV more in the first or 8 meV in the second, and that gain is counted. One that runs out of steps may have up to 50 meV left. The size correction (after Kumagai and Oba) uses a static permittivity of 16.9 to 19.1 by axis. Of two sites it is on the one that is lowest at a charge of −2, by 0.27 eV in PBEsol. Its other charges were started only there, and on another site its levels may differ.", "A hybrid can put a charge's structures and spins in another order than r²SCAN does, and tends to favour bonds between anions. So any other one that r²SCAN had relaxed was to be repeated too, if by r²SCAN's differences of energy it would come within 0.2 eV of being stable in HSE06, or within 0.8 eV where it has more such bonds than r²SCAN's choice. That added three runs, at a charge of +2, +1 and 0. For the charge of +1, a state with two more such bonds lies 0.02 eV below the first one that HSE06 ran, and takes its place. r²SCAN had put it about as low as its own choice.", "As the Fermi level rises through the gap, the defect's charge goes from +2 to +1, then 0. (+2/+1) lies 0.30 eV above the valence-band top and 0.96 eV below the conduction-band bottom. (+1/0) lies 0.38 eV above the valence-band top and 0.88 eV below the conduction-band bottom. No negative state was found to be stable in the gap (though the crossing (0/−2) lies only 0.23 eV inside the conduction band).", "Counting from the valence-band top, the study from r²SCAN's energies, in the same gap, has (+2/+1) at 0.26 eV; (+1/0) at 0.35 eV.", "At a charge of 0, one P atom nearby moves 2.3 Å, into the empty site, and then has 1 P at 2.18 Å and 2 Ge at 2.44 Å. At a charge of +1, with one unpaired electron and 39% of the atoms' spin on one Ge, one Ge atom nearby moves 2.5 Å, into the empty site (so that the vacancy is then on that atom's site), and then has 3 P at 2.33 to 2.48 Å and 1 Ge at 2.50 Å, and 7 atoms have between them formed 1 P–P bond of 2.16 Å, 3 Ge–P bonds of 2.33 to 2.43 Å and 1 Ge–Ge bond of 2.50 Å. At a charge of +2, one Ge atom nearby moves 2.4 Å, into the empty site (so that the vacancy is then on that atom's site), and then has 3 P at 2.33 to 2.52 Å and 1 Ge at 2.52 Å, and 7 atoms have between them formed 1 P–P bond of 2.16 Å, 3 Ge–P bonds of 2.33 to 2.44 Å and 1 Ge–Ge bond of 2.52 Å.", "At the higher charges, the vacancy's holes can bond the anions around it in many ways. So further starting structures brought those anions together, or moved one towards the empty site. The most promising new structures, if any, were also relaxed in r²SCAN, and count where it finds them clearly lower. A still lower one isn't ruled out. That near the valence-band top, and at so high a charge, (+2/+1) may not lie in the gap at all, given the error of the correction for the cell's size.", "At a charge of 0 it has in effect become P on Ge's site beside a vacancy of P. No barrier to that change was calculated, so a plain vacancy may persist, with other levels. At a charge of +1 and +2 the vacancy has moved from the site that is named to a neighbouring one, which may be of another kind. Only the nearest neighbours are listed, so longer bonds may be left out.", "The charge +1 is stable by only 0.04 eV, which is within this method's error, so it may not be stable at all.", "The remaining notes are on the crystal's structure and ground state.", "At its size, the gap in r²SCAN is typically 20 to 40% too narrow, by our tests, and can be under half the real one."]}, "run_times": {"this_property": ["Our DFT code, r²SCAN single point (20 atoms, 3×3×3 k-mesh): 14 s on 4 vCPUs (AMD EPYC).", "Our DFT code, HSE06 single point with band energies (20 atoms, 32 k-points, bands at 2 k-points): 2.1 min on 32 vCPUs (AMD EPYC).", "Our DFT code, r²SCAN single point with band energies (20 atoms, 54 k-points, bands at 4 k-points): 35 s on 4 vCPUs (AMD EPYC).", "Our DFT code, r²SCAN DFPT Γ-point phonons, permittivity and Born charges with their ground state (20 atoms, 48 k-points, 192-point k-mesh for the density and further k-points of its own for the field's response): 12 min on 4 vCPUs (Intel Xeon 6975P-C).", "pydefect, finite-size charge corrections, 50 runs: 1 to 6 s each on 4 vCPUs, summing to 2.0 min.", "Its runs, timed or not, include those on the perfect crystal, and the semilocal search for the defect's structures."]}}